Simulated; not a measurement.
{"formula": "V2Fe3Ge2", "space_group": "R3m", "property": "Bader charges", "method": {"name": "r²SCAN, with Bader's analysis of the density", "program": "our DFT code", "known_error": "In our tests on over 100 crystals, our DFT code's and VASP's mean charges of an element differed by 0.01 e in the median, and by about 0.3 e at most, in perchlorates, where our DFT code's match a calculation with all the electrons."}, "notes": ["Sites are numbered by element in the order of the structure's list, and are given only where an element's atoms differ by 0.05 e or more.", "A Bader charge is not an oxidation state: in a salt it's usually smaller, and in an alloy it also counts how the atoms share the space.", "Our own script averages the atoms' charges, and gives any maximum of the density on a bond between two like atoms of a non-metal or metalloid to those atoms.", "The remaining notes are on the crystal's structure and ground state.", "r²SCAN puts the magnetic metals Cr, Fe and Co too low in energy beside many of their compounds, so one that has been made can seem unstable, most of all where that element is among its competing phases.", "In an intermetallic compound, boride, carbide or silicide of a transition metal, the gap in r²SCAN can be too wide as well as too narrow."], "structure": {"cell": {"a": 3.95, "c": 19.142}, "sites": [["V", "3a", 0, 0, 0], ["V", "3a", 0, 0, 0.4904], ["Fe", "3a", 0, 0, 0.1226], ["Fe", "3a", 0, 0, 0.6177], ["Fe", "3a", 0, 0, 0.8707], ["Ge", "3a", 0, 0, 0.2522], ["Ge", "3a", 0, 0, 0.7414]], "relaxed_in": "r²SCAN", "starting_structure": "a calculated one from the Open Quantum Materials Database"}, "values": {"mean_charges_e": {"V": 1.06, "Fe": -0.48, "Ge": -0.34}, "charges_of_unlike_sites_e": {"V1": 1.1, "V2": 1.03, "Fe1": -0.64, "Fe2": -0.56, "Fe3": -0.25, "Ge1": -0.28, "Ge2": -0.39}, "mean_basin_volumes_Å3": {"V": 9.8, "Fe": 12.1, "Ge": 15.1}}, "ground_state": {"method": "r²SCAN", "program": "our DFT code", "energy_above_hull_meV_per_atom": 86, "magnetic_order": "none"}, "run_times": {"this_property": ["Our DFT code, r²SCAN single point with Bader charges (7 atoms, 500 k-points): 35 s on 4 vCPUs (AMD EPYC)."]}}